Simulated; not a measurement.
{"formula": "PtRh5Te8", "space_group": "F-43m", "property": "Bader charges", "method": {"name": "r²SCAN, with Bader's analysis of the density", "program": "our DFT code", "known_error": "In our tests on over 100 crystals, our DFT code's and VASP's mean charges of an element differed by 0.01 e in the median, and by about 0.3 e at most, in perchlorates, where our DFT code's match a calculation with all the electrons."}, "notes": ["Sites are numbered by element in the order of the structure's list, and are given only where an element's atoms differ by 0.05 e or more.", "A Bader charge is not an oxidation state: in a salt it's usually smaller, and in an alloy it also counts how the atoms share the space.", "Our own script averages the atoms' charges, and gives any maximum of the density on a bond between two like atoms of a non-metal or metalloid to those atoms.", "Electrons between the atoms, as in an electride, count as an atom's unless the density has a maximum there.", "The values leave out spin–orbit coupling."], "values": {"mean_charges_e": {"Pt": -0.53, "Rh": -0.22, "Te": 0.2}, "charges_of_unlike_sites_e": {"Rh1": -0.27, "Rh2": -0.21, "Te1": 0.16, "Te2": 0.25}, "mean_basin_volumes_Å3": {"Pt": 27.2, "Rh": 18.9, "Te": 26.5}}, "structure": {"cell": {"a": 11.012}, "sites": [["Pt", "4a", 0, 0, 0], ["Rh", "4c", 0.25, 0.25, 0.25], ["Rh", "16e", 0.6247, 0.6247, 0.6247], ["Te", "16e", 0.383, 0.383, 0.383], ["Te", "16e", 0.8647, 0.8647, 0.8647]], "relaxed_in": "r²SCAN", "starting_structure": "a calculated one from the Alexandria database"}, "ground_state": {"method": "r²SCAN", "program": "our DFT code", "energy_above_hull_meV_per_atom": 9, "magnetic_order": "none"}, "run_times": {"this_property": ["Our DFT code, r²SCAN single point with Bader charges (14 atoms, 7×7×7 k-mesh): 73 s on 4 vCPUs (Intel Xeon)."]}}